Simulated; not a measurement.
{"formula": "Sr3Fe2O7", "space_group": "I4/mmm", "property": "surface energy and work function", "of": {"face": "(1 0 1)", "terminations": ["O, with FeO at 0.36 Å, O at 0.72 Å and Sr at 1.19 Å beneath it as cut", "FeO, with O at 0.36 Å and Sr at 0.83 Å beneath it as cut"]}, "method": {"name": "r²SCAN on a slab", "program": "dft", "known_error": "In our r²SCAN tests on four faces of Fe and Ni, work functions were 0.25 to 1.0 eV too low, and Fe's mean surface energy matched measurement; other magnets' are untested."}, "notes": ["The slab was started in the crystal's magnetic order, and no other was tried at the face.", "The surface stress is rough: in our test on one face of a metal, it went from 0.8 to 1.9 N/m with the mesh and the thickness.", "The moments are sizes, for each element's outermost atoms, however deep those lie. Each is within a sphere whose radius is about 0.4 of its atom's shortest bond, so a change in that bond at the face changes the value by that alone.", "The cut breaks 25.5 Sr–O (2.60 to 2.71 Å) and 7.7 Fe–O (1.91 to 1.94 Å) bonds per nm², for the two new faces together.", "The slab's two sides differ, so its energy and stress are their means, and any pair of numbers is in the order of the terminations.", "The slab's atoms weren't shaken in DFT, so any distortion that orders the orbitals at the face may have been missed. In our tests with a U on six faces whose ions have a choice of orbitals, shaking lowered two surface energies, by 12 and 23%.", "The slab is bare and stoichiometric. A learned potential (PET-OMat) chose its cut and starting positions, from which r²SCAN relaxed it, with its middle held. A reconstruction may have been missed, and no other thickness was tried.", "The remaining notes are on the crystal's structure and ground state.", "Without a U, r²SCAN can turn an insulating oxide or halide with moments into a metal.", "r²SCAN can give a metal moments that are too large, or that the real one lacks, and can choose the wrong order."], "caution": "Some of these results are doubtful; see the notes after them.", "structure": {"cell": {"a": 3.824, "c": 20.13}, "sites": [["Sr", "2a", 0, 0, 0], ["Sr", "4e", 0, 0, 0.183], ["Fe", "4e", 0, 0, 0.4034], ["O", "2b", 0, 0, 0.5], ["O", "4e", 0, 0, 0.3076], ["O", "8g", 0, 0.5, 0.0952]], "relaxed_in": "r²SCAN", "starting_structure": "a calculated one from the Materials Project", "slab": {"atoms": 72, "thickness_A": 11.3, "surface_cell": {"a": 3.82, "b": 20.49, "gamma": 90.0}}}, "values": {"mean_surface_energy_J_per_m2": 1.16, "work_function_eV": [5.21, 3.97], "mean_tensile_surface_stress_averaged_over_directions_N_per_m": 1.1, "outer_atoms_move_out_from_slab_middle_A": [{"O": -0.02}, {"Fe": -0.06, "O": 0.18}], "moment_within_spheres_of_topmost_atoms_μB": [{"Fe": 2.74}, {"Fe": 3.55}], "their_moment_within_spheres_in_the_crystal_μB": [{"Fe": 3.16}, {"Fe": 3.16}]}, "ground_state": {"method": "r²SCAN", "program": "dft", "energy_above_hull_meV_per_atom": 0, "magnetic_order": "antiferromagnetic", "kind_of_order_is_decided_in_this_method": false}, "notes_on_the_results": {"notes": ["In r²SCAN+U (U = 2.5 eV on Fe) the crystal is a metal. Here it's relaxed and cut without the U, which our slabs keep only for closed shells, or for magnets with a clear gap. The slab's d or f electrons may still have settled in other orbitals than the crystal's, which isn't checked directly.", "Another cut of this face gives 1.14 J/m².", "The remaining notes are on the crystal's structure and ground state.", "The magnetic order is undecided, since the lowest states are too close to rank with confidence."]}, "run_times": {"this_property": ["The learned potential PET-OMat, first guess at the structure, which DFT may not use (24 atoms): 13 s on 4 vCPUs (AMD EPYC).", "The learned potential PET-OMat, screening and relaxations of candidate slabs, 4 runs: from 52 s (at most 96 atoms, 1 face) to 3.4 min (at most 161 atoms, 5 faces) on 16 vCPUs, summing to 8.0 min.", "r²SCAN relaxation in a fixed cell, 4 runs (spin-polarised, cell with vacuum): from 39 s (24 atoms, 100 k-points, 6 steps) to 13 min (96 atoms, 20 k-points, 7 steps) on 16 vCPUs (AMD EPYC), summing to 26 min.", "r²SCAN relaxation in a fixed cell (96 atoms, 20 k-points, spin-polarised, cell with vacuum, 13 steps): 22 min on 32 vCPUs (AMD EPYC).", "r²SCAN single point, 7 runs (spin-polarised): from 30 s (24 atoms, 225 k-points, cell with vacuum) to 9.6 min (96 atoms, 45 k-points, cell with vacuum) on 16 vCPUs (AMD EPYC), summing to 23 min.", "r²SCAN single point (96 atoms, 45 k-points, spin-polarised, cell with vacuum): 11 min on 32 vCPUs (AMD EPYC).", "Together these used 33 vCPU-hours.", "These runs were for 5 cuts of its faces together."]}}